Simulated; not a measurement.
{"formula": "Ba2Rh2SnSi", "space_group": "P4mm", "property": "one free layer's structure and bands, and the energy to peel it off the crystal", "method": {"name": "r²SCAN+rVV10", "program": "dft", "known_error": "Layers with moments or a Hubbard U are all but untested against measurement, and in our tests of r²SCAN+rVV10 on others its exfoliation energies lay within the wide scatter of measurements for three crystals and 35% under the one measurement for a fourth, and of gapless layers only graphene has been compared, whose work function it put 0.3 eV too low."}, "notes": ["The layer is polar, so its work functions are for its lower face and then its upper one, by the heights in its structure.", "The layer's values leave out spin–orbit coupling.", "The free layer keeps the order of spins that it has within the crystal, and no other was tried.", "r²SCAN can give a metal moments that the real one lacks, so the layer's may be false, and so may the bands that it has with them.", "The layer was relaxed with about 14 Å of vacuum between its images, keeping its symmetry, and wasn't tested for distortions or unstable vibrations. Its cell is converged to about 0.3% by its stress, with any steps made between relaxations in fixed cells.", "The space group and the ground state are the bulk crystal's, as are the sizes of the errors in the later notes, though their warnings about the method hold for the layer too.", "The remaining notes are on the crystal's structure and ground state.", "r²SCAN+rVV10 can give a metal moments that are too large, or that the real one lacks, and can choose the wrong order."], "caution": "Some of these results are doubtful; see the notes after them.", "values": {"exfoliation_energy_meV_per_Å2": 39.5, "exfoliation_energy_meV_per_atom": 118, "layer_band_gap_eV": 0.0, "layer_states_at_fermi_level_per_eV_per_atom": 0.85, "layer_work_function_eV": [2.42, 2.64], "layer_step_in_vacuum_level_eV": 0.22, "layer_magnetic_order": "ferromagnetic", "layer_net_moment_μB_per_formula_unit": 0.25, "layer_thickness_between_outermost_nuclei_Å": 5.76, "layer_strain_when_freed_percent": 0.0, "layer_spacing_in_the_crystal_Å": 9.83, "shortest_contact_between_layers_Å": 4.95}, "structure": {"free_layer": {"layer_group_in_its_standard_setting": "p4mm", "cell": {"a": 4.241, "b": 4.241, "gamma": 90.0}, "columns": ["element", "x", "y", "height_Å"], "atoms": [["Ba", 0.5, 0.5, -2.879], ["Ba", 0.0, 0.0, 2.879], ["Rh", 0.0, 0.5, 0.246], ["Rh", 0.5, 0.0, 0.246], ["Sn", 0.0, 0.0, -1.31], ["Si", 0.5, 0.5, 1.296]], "relaxed_in": "r²SCAN+rVV10"}, "bulk_crystal": {"cell": {"a": 4.241, "c": 9.832}, "sites": [["Ba", "1a", 0, 0, 0], ["Ba", "1b", 0.5, 0.5, 0.4], ["Rh", "2c", 0.5, 0, 0.7249], ["Sn", "1a", 0, 0, 0.5678], ["Si", "1b", 0.5, 0.5, 0.8297]], "relaxed_in": "r²SCAN+rVV10", "starting_structure": "a calculated one from the Open Quantum Materials Database"}}, "ground_state": {"method": "r²SCAN+rVV10", "program": "dft", "energy_above_hull_meV_per_atom": 78, "magnetic_order": "ferromagnetic", "kind_of_order_is_decided_in_this_method": false}, "notes_on_the_results": {"notes": ["Those differ slightly, which adds to the error of any difference between the runs, and can by itself fail a check.", "The shortest contact between the crystal's layers is Ba–Ba, which may be partly a chemical bond, unlike those in the van der Waals crystals of our tests.", "The remaining notes are on the crystal's structure and ground state.", "The magnetic order is undecided, since a rougher run with opposed spins, which are slight within the atomic spheres, ended near or below parallel spins and wasn't followed up."]}, "run_times": {"this_property": ["r²SCAN+rVV10 single point, 2 runs (6 atoms, 1,183 k-points, spin-polarised): 14 to 66 s each on 16 vCPUs.", "r²SCAN+rVV10 single point, 4 runs (6 atoms, 169 k-points, spin-polarised, cell with vacuum): 98 s to 5.7 min each on 4 vCPUs (Intel Xeon), summing to 15 min.", "r²SCAN+rVV10 relaxation in a fixed cell, 3 runs (6 atoms, 169 k-points, spin-polarised, cell with vacuum): from 1.9 min (4 steps) to 3.0 min (5 steps) on 16 vCPUs (Intel Xeon), summing to 7.9 min.", "r²SCAN+rVV10 single point with band energies (6 atoms, 169 k-points, bands at 77 k-points, spin-polarised, cell with vacuum): 1.8 min on 16 vCPUs (Intel Xeon).", "Together these used 3.9 vCPU-hours."]}}